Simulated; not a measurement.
{"formula": "InAlP2", "space_group": "P-4m2", "property": "point defect", "of": {"defect": "Si on Al's site"}, "method": {"name": "r²SCAN supercell at one k-point, searched from several starting structures in PBEsol, corrected for its size, and set against HSE06's band edges, with the energies of the states that are stable or nearly so from a larger supercell of 96 atoms", "program": "VASP 6.6.1, with our DFT code for the band edges and the permittivity, and pydefect 0.10.1 for the correction", "known_error": "Twenty donors' levels were 0.15 eV from measured ones on average, but the seven deeper than 0.1 eV were 0.4 off and the worst 1.4; formation energies were 0.5 eV off for Schottky and Frenkel pairs, nearly all in halides, and a like calculation of neutral oxygen vacancies was 0.8 eV off; those tests had no larger supercell."}, "notes": ["Charges from +1 to −1 were calculated, in a supercell of 48 atoms whose images lie 10.6 Å apart. There, at one mean-value k-point, away from Γ, VASP relaxed eight defect structures with PBEsol, and then, with r²SCAN, the best at each charge that the defect held. A relaxation stops, often at its first step in the second functional, once it is predicted to gain under 4 meV more in the first or 8 meV in the second, and that gain is counted. One that runs out of steps may have up to 50 meV left. The size correction (after Kumagai and Oba) uses a static permittivity of 10.9.", "The remaining notes are on the crystal's structure and ground state.", "The gap in r²SCAN is typically 20 to 30% too narrow, by our tests."], "caution": "Some of these results are doubtful; see the notes after them.", "values": {"host_band_gap_eV": 2.27, "stable_charges": [1, 0], "further_charges_may_be_stable": true, "transition_levels": [{"charges": "+1/0", "above_valence_band_eV": null, "below_conduction_band_eV": null}], "formation_energy_with_fermi_level_at_valence_band_top_eV": {"+1": -0.86, "0": null, "-1": 3.99}, "formation_energy_with_fermi_level_in_mid_gap_eV": 0.28, "growth_for_these_energies": {"favours_the_defect": "most", "chemical_potentials_from_elements_at_0_K_eV": {"Si": 0.0, "Al": -1.13}, "in_equilibrium_with": ["the phases into which the crystal would decompose, in its place", "solid InP from the Materials Project", "solid SiP from the Materials Project"]}, "unpaired_electrons": {"+1": 0, "0": 1}}, "structure": {"cell": {"a": 4.017, "c": 5.693}, "sites": [["In", "1a", 0, 0, 0], ["Al", "1c", 0.5, 0.5, 0.5], ["P", "2g", 0, 0.5, 0.2725]], "relaxed_in": "r²SCAN", "starting_structure": "a calculated one, made by putting other elements into a structure from the Materials Project or the Crystallography Open Database and relaxing it with the learned potential PET-OMat"}, "ground_state": {"method": "r²SCAN", "program": "our DFT code", "energy_above_hull_meV_per_atom": 14, "magnetic_order": "none"}, "notes_on_the_results": {"notes": ["Aligned by the mean electrostatic potential, HSE06's valence-band top lies 0.28 eV below r²SCAN's, and its conduction-band bottom 0.08 eV above r²SCAN's, whose gap is 1.92 eV with the supercell's settings. Unless it is said below, a deep level stays put while those edges move, so its depth changes by that edge's shift.", "With r²SCAN, VASP also relaxed the states that are stable or nearly so in a larger supercell, of 96 atoms whose images lie 13.9 Å apart, and corrected them likewise. That changed their energies by −0.01 eV at +1, +0.16 eV at 0, +0.18 eV at 0 with the electron trapped and +0.18 eV at −1. The results include those changes, while the structures and any other state's energy are the first cell's. Counting from the valence-band top, the first cell alone gave (+1/0) at 2.00 eV. Not all of that is settled. A still larger cell might move (+1/0) by up to as much again, either way.", "It isn't known whether the defect can turn negative.", "At a charge of +1, it has 4 P at 2.30 Å, where Al had 4 P at 2.39 Å. At a charge of 0 the defect has the localised electron. 29% of its orbital is on one Si, with 30% in all on two P nearby. The Si's 4 bonds to P, of 2.30 Å, lengthen by between 0.05 and 0.08 Å.", "These energies put the crystal 14 meV per atom above its competing phases of other formulas, which is within the functional's error, so it is taken as level with them, which narrows the chemical potentials' range or fixes them.", "These further numbers aren't settled. The distortion that traps the electron costs 0.63 eV, so that its light would peak at 1.57 eV.", "At a charge of 0 the electron is loosely trapped. In our tests such ones came out up to 1.1 eV deeper than in HSE06, so that charge's energy and levels aren't settled.", "These numbers aren't settled, and are only for information. With the Fermi level at the valence-band top, the formation energy came out at 1.33 eV at a charge of 0. A localised carrier's energy is from an orbital of the distorted cell without it, and moves with its band edge from r²SCAN to HSE06. Counted from the valence-band top, the runs put the level (+1/0) at 2.19 eV.", "With the Fermi level less than 0.86 eV above the valence-band top its energy is below zero, so it would form until it had pushed the Fermi level back.", "At a charge of −1, where it isn't stable, the last carriers may be the band's own, which only so small a cell holds near the defect. Only the nearest neighbours are listed, so longer bonds may be left out.", "The remaining notes are on the crystal's structure and ground state.", "Another structure of this formula, one from Alexandria in space group I-42d, lies 14 meV per atom below the crystal."]}, "run_times": {"this_property": ["Our DFT code, r²SCAN single point (4 atoms, 96 k-points): 8 s on 4 vCPUs (Intel Xeon Platinum 8259CL).", "Our DFT code, HSE06 single point with band energies (4 atoms, 108 k-points, bands at 2 k-points): 9 s on 16 vCPUs (AMD EPYC).", "Our DFT code, r²SCAN single point with band energies (4 atoms, 245 k-points, bands at 4 k-points): 7 s on 4 vCPUs (AMD EPYC 7R43).", "Our DFT code, r²SCAN DFPT Γ-point phonons, permittivity and Born charges with their ground state (4 atoms, 150 k-points, 700-point k-mesh for the density and further k-points of its own for the field's response): 51 s on 4 vCPUs (Intel Xeon).", "pydefect, finite-size charge corrections, 14 runs: 2 s each on 4 vCPUs (AMD EPYC), summing to 28 s.", "Its runs, timed or not, include those on the perfect crystal, and any on an element, but not those behind its hull of competing phases."]}}